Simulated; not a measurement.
{"formula": "SiH3I", "space_group": "P2_1/c", "property": "spin–orbit splittings at the band edges", "method": {"name": "r²SCAN with spin–orbit coupling", "program": "dft", "known_error": "In our tests on 11 semiconductors with no atom heavier than tellurium, r²SCAN's split-off energies were typically 5% under the measured ones (in Carrier and Wei, arXiv:cond-mat/0403409), while its gaps are usually too narrow, and its spin splittings have had only one test against measurement (Sakano et al., arXiv:1205.3005)."}, "notes": ["The bands, and so the gap, were made self-consistent with spin–orbit coupling, with no atom moved.", "The crystal has an inversion, which with time reversal keeps every level twofold, so no band's spins are split.", "Coordinates of k are in the reciprocal axes of the conventional cell.", "The remaining notes are on the crystal's structure and ground state.", "In a crystal of molecules, the gap in r²SCAN+rVV10 was typically 35 to 45% narrower than by G₀W₀ in our tests.", "With spin–orbit coupling a gap in r²SCAN+rVV10 is usually too narrow, so it needn't be nearer the real one than the gap without."], "structure": {"cell": {"a": 4.474, "b": 8.256, "c": 10.521, "beta": 102.49}, "sites": [["Si", "4e", 0.0598, 0.0721, 0.2932], ["H", "4e", 0.0869, 0.0375, 0.6275], ["H", "4e", 0.1669, 0.6673, 0.3003], ["H", "4e", 0.2785, 0.5138, 0.7301], ["I", "4e", 0.3659, 0.2292, 0.9435]], "relaxed_in": "r²SCAN+rVV10", "starting_structure": "a measured one from the Crystallography Open Database"}, "values": {"r²SCAN_gap_without_the_coupling_eV": 4.46, "r²SCAN_gap_with_the_coupling_eV": 4.26, "valence_top_at": "near k = (0, 0.33, 0)", "conduction_bottom_at": "near k = (0.5, 0.44, 0)", "valence_spin_splitting_meV": 0, "valence_spin_splitting_coefficient_α_eV_Å": 0, "conduction_spin_splitting_meV": 0, "conduction_spin_splitting_coefficient_α_eV_Å": 0}, "ground_state": {"method": "r²SCAN+rVV10", "program": "dft", "energy_above_hull_meV_per_atom": 0, "magnetic_order": "none"}, "notes_on_the_results": {"notes": ["Without the coupling, neither edge is a threefold level that lies clear of the other bands, so no split-off energy is given."]}, "run_times": {"this_property": ["r²SCAN single point (20 atoms, 30 k-points): 8 s on 4 vCPUs (AMD EPYC).", "r²SCAN single point (20 atoms, 108 k-points): 8 s on 16 vCPUs (AMD EPYC).", "r²SCAN single point with band energies, 3 runs (20 atoms, 30 k-points): from 8 s (bands at 66 k-points) to 9 s (bands at 67 k-points) on 16 vCPUs (AMD EPYC), summing to 25 s.", "r²SCAN+SOC single point with band energies (20 atoms, 30 k-points, with a search for the band edges over many further k-points): 15 s on 16 vCPUs (AMD EPYC).", "Together these used 13 vCPU-minutes."]}}